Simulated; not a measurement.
{"formula": "Bi2FeO6", "space_group": "P321", "property": "Bader charges", "method": {"name": "r²SCAN+U (U = 2.5 eV on Fe), with Bader's analysis of the density", "program": "our DFT code", "known_error": "In our tests on over 100 crystals, our DFT code's and VASP's mean charges of an element differed by 0.01 e in the median, and by about 0.3 e at most, in perchlorates, where our DFT code's match a calculation with all the electrons."}, "notes": ["Sites are numbered by element in the order of the structure's list, and are given only where an element's atoms differ by 0.05 e or more.", "A Bader charge is not an oxidation state: in a salt it's usually smaller, and in an alloy it also counts how the atoms share the space.", "Our own script averages the atoms' charges, and gives any maximum of the density on a bond between two like atoms of a non-metal or metalloid to those atoms.", "Electrons between the atoms, as in an electride, count as an atom's unless the density has a maximum there.", "The values leave out spin–orbit coupling.", "The remaining notes are on the crystal's structure and ground state.", "r²SCAN+U can choose the wrong magnetic order, or give one to a crystal that really has none."], "caution": "The crystal's structure or ground state is in some doubt; see the notes after the results.", "structure": {"cell": {"a": 9.051, "c": 4.917}, "sites": [["Bi", "3e", 0.3703, 0, 0], ["Bi", "3f", 0.7042, 0, 0.5], ["Fe", "1a", 0, 0, 0], ["Fe", "2d", "1/3", "2/3", 0.4985], ["O", "6g", 0.0906, 0.2103, 0.2286], ["O", "6g", 0.1237, 0.5904, 0.2758], ["O", "6g", 0.2256, 0.4521, 0.7241]], "relaxed_in": "r²SCAN+U (U = 2.5 eV on Fe)", "starting_structure": "a calculated one from the Alexandria database"}, "values": {"mean_charges_e": {"Bi": 2.44, "Fe": 1.95, "O": -1.14}, "charges_of_unlike_sites_e": {"Bi1": 2.3, "Bi2": 2.58}, "mean_basin_volumes_Å3": {"Bi": 14.2, "Fe": 7.4, "O": 13.4}}, "ground_state": {"method": "r²SCAN+U", "program": "our DFT code", "energy_above_hull_meV_per_atom": 42, "magnetic_order": "ferromagnetic"}, "notes_on_the_results": {"notes": ["The remaining notes are on the crystal's structure and ground state.", "The crystal comes out as a metal with its U, which suits insulators: a U favours moments, and an order of charges or orbitals that would open a gap can be missed."]}, "run_times": {"this_property": ["Our DFT code, r²SCAN+U single point with Bader charges (27 atoms, 288 k-points, spin-polarised): 1.7 min on 16 vCPUs (AMD EPYC)."]}}